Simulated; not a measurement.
{"formula": "ZnSe", "space_group": "R3m", "property": "effective masses", "method": {"name": "r²SCAN without spin–orbit coupling or phonons, as the bare bands' conductivity masses, averaged over each edge's carriers at 300 K", "program": "The DFT code and BoltzTraP2 26.3.1", "known_error": "In our tests against HSE06 with spin–orbit coupling, r²SCAN's mean masses were 8% off for the electrons of 12 semiconductors and 13% off for the holes of nine, which were mostly too light."}, "notes": ["A carrier's mass is the harmonic mean over directions.", "The distance to the next band is the least at one k-point, among the states within 0.1 eV of the edge.", "Spin–orbit coupling splits a degenerate valence top, and can make the holes' density-of-states mass lighter.", "The remaining notes are on the crystal's structure and ground state.", "The gap in r²SCAN is typically 20 to 30% too narrow, by our tests."], "values": {"electron_mass_mₑ": 0.14, "electron_masses_by_direction_mₑ": {"in the ab plane": 0.14, "along c": 0.13}, "electron_density_of_states_mass_mₑ": 0.13, "effective_density_of_conduction_states_at_300_K_per_cm3": 1.2e+18, "conduction_bottom_at": "Γ", "distance_to_the_next_conduction_band_eV": 0.9, "hole_mass_mₑ": 0.95, "hole_masses_by_direction_mₑ": {"in the ab plane": 0.83, "along c": 1.4}, "hole_density_of_states_mass_mₑ": 1.5, "effective_density_of_valence_states_at_300_K_per_cm3": 4.7e+19, "valence_top_at": "Γ", "distance_to_the_next_valence_band_eV": 0.0}, "measured": ["Measured on ZnSe (cubic, F-43m): electron mass 0.16 m_e.", "Measured on ZnSe (phase not stated): electron mass 0.16 m_e (4.2 K, photoluminescence).", "Measured on ZnSe (F-43m): electron mass 0.16 m_e (zone-centre band edge, estimated for 0 K).", "Measured on ZnSe (zincblende, F-43m): electron mass 0.14 m_e.", "Measured on ZnSe (F-43m): electron mass 0.13 m_e.", "Measured on ZnSe (F-43m): electron mass 0.17 m_e.", "Measured on ZnSe (zincblende, F-43m): hole mass 0.6 m_e (300 K).", "Measured on ZnSe (zincblende, F-43m): hole mass 0.6 m_e.", "Measured on ZnSe (F-43m): hole mass 0.6 m_e (density-of-states).", "Measured on ZnSe (phase not stated): hole mass 0.6 m_e (300 K, zincblende and wurtzite not distinguished)."], "structure": {"cell": {"a": 4.001, "c": 49.239}, "sites": [["Zn", "3a", 0, 0, 0], ["Zn", "3a", 0, 0, 0.1334], ["Zn", "3a", 0, 0, 0.2668], ["Zn", "3a", 0, 0, 0.4001], ["Zn", "3a", 0, 0, 0.5335], ["Se", "3a", 0, 0, 0.0499], ["Se", "3a", 0, 0, 0.1833], ["Se", "3a", 0, 0, 0.3166], ["Se", "3a", 0, 0, 0.45], ["Se", "3a", 0, 0, 0.5834]], "relaxed_in": "r²SCAN", "starting_structure": "a calculated one from the Alexandria database"}, "ground_state": {"method": "r²SCAN", "program": "dft", "energy_above_hull_meV_per_atom": 0, "magnetic_order": "none"}, "notes_on_the_results": {"notes": ["Two bands meet at the valence top, to within 5 meV."]}, "run_times": {"this_property": ["r²SCAN single point with band energies, 2 runs (10 atoms, 49 k-points): 17 s (bands at 28 k-points) and 25 s (bands at 61 k-points) on 4 vCPUs (AMD EPYC).", "r²SCAN single point with band energies, 4 runs (10 atoms, 49 k-points): from 10 s (bands at 122 k-points) to 16 s (bands at 320 k-points) on 16 vCPUs (AMD EPYC), summing to 52 s.", "BoltzTraP2, band interpolation and Boltzmann transport (10 atoms, 8 bands, 352 irreducible k-points): 12 s on 4 vCPUs (AMD EPYC).", "Together these used 17 vCPU-minutes."]}}